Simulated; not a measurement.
{"what": "Modifying a surface, as before an etch: O replaced by 2 F, on a rearranged form of fluorinated β-Ga₂O₃(010), with terminal F and bridging F", "coverage": "3 exchanges in the cell, which is 2.2 per nm², or 3/2 for each (1×1) cell of the unreconstructed face", "series": "The coverage changes, through 1, 2, 3, 4 and 6 in the cell.", "method": "Plane-wave PAW DFT in our DFT code, with a smooth cutoff centred on 570 eV, a Γ-centred 2×2 mesh, a dipole correction, and Gaussian smearing of 0.02 eV, extrapolated to zero. Slabs and gases were relaxed in r²SCAN+rVV10. RPBE, rev-vdW-DF2 and HSE06 are single points on the r²SCAN+rVV10 structures and lattice, and of those only rev-vdW-DF2 has dispersion. The cell keeps the untreated lattice, so a modified layer can be strained. Energies have no zero-point, thermal or spin–orbit terms, and none is a barrier. Each slab's energy had a search for lower electronic states, spin-polarised ones included (a lighter one in HSE06). Each gas is the lowest of a few shapes, in each functional's own lowest spin, which needn't be the measured ground state.", "starting_surface": "Ga₄₈F₃₂O₅₆, over 137.4 Å². The slab was cut from the bulk crystal, with 6 planes, of which the lowest 2 are held. Some of the top layer's O were each exchanged for two F, at places that were sought with the learned potential PET-MAD and ranked in r²SCAN+rVV10. Its back has the same ending, which is held too. All that, and any count in its name, describes the surface as it was first made. A further search with nothing added, on learned potentials and then in DFT, found a rearranged form, which is the start here. Its energy against the first, in eV a cell, is -1.60 in r²SCAN+rVV10, -0.19 in RPBE and -0.83 in rev-vdW-DF2. Back bonds broken: 15 Ga–O and 8 Ga–F. New ones: 12 Ga–F and 17 Ga–O. Some F has gone into the slab, down to 2.0 Å under the first form's top cation. Atoms other than H, N, O, S and halogens that lie over 1.2 Å from the first places that they best match: 12 Ga (up to 2.2 Å). A real surface needn't have this form.", "search": "Basin hopping with short anneals, on the learned potentials PET-MAD-XS and PET-MAD-S (1.6), which have no spin, tried 5,841 structures, with the added atoms on the surface, in its bonds and beneath it. From the lowest, 200 more were tried on another learned potential. The lowest from a search that began on the surface as it was first made was a start and a candidate too. The lowest structures at a neighbouring coverage (after a further search) were also tried here, first on a learned potential. The structure shown was missed by this coverage's own search, and found by a further search from a neighbouring coverage's lowest. The surface's own atoms could move, but none was added or lost beyond the exchange, which fixes only the net composition. A structure didn't count if a molecule had come off, if two like added atoms had bonded, if one lay among the held atoms, or if it stood over 6 Å above the starting top. DFT calculated 26 of them and relaxed 24, with PET-MAD-S choosing the optimiser's steps. The lowest in this cell needn't be the real surface's form, nor one that it can reach.", "known_errors": "This surface's values haven't been checked against measurements. On elemental metals, r²SCAN+rVV10 overbound 14 measured adatoms by a mean 12% of their bonds (0.41 eV), and RPBE erred by 5%. Against nine measured enthalpies of reactions among main-group gases, the bare electronic energies were off by a mean 2% (0.16 eV) in r²SCAN+rVV10, 8% in RPBE, 5% in rev-vdW-DF2 and 2% in HSE06. Against four of tungsten's fluorides, which also lack spin–orbit coupling, r²SCAN+rVV10 overbound by a mean 7% (0.9 eV). Removal energies haven't been checked against measurements, and aren't etch rates. They can jump by several eV between coverages, with how well the hole heals. Of about 1,600 whose remaining atoms another calculation also reached, a fifth were over 10% lower with the rest in its lowest known form. RPBE's removal energies can be far below the others'. In one test each on Si, TiN and HfO₂, relaxing the slabs in RPBE at its own volume raised them by 1, 5 and 19% (up to 0.65 eV), which closed under a fifth of that difference. A second search, twice as hard and from another seed, ended over 0.05 eV a cell above or below the first in 3 of 78 plain overlayers, and in 33 of 76 rebuilt layers. Those 33 differed by a median 3% of the mean reaction energy (0.04 eV), and four by over 10%. On the same structures and one k-point, VASP differed from our DFT code by a mean 0.7% in both 173 reaction energies (0.01 eV) and 100 removal energies (0.03 eV). Lower structures can still have been missed. A rebuilt layer's shift of levels depends on the structure that its search ended in, which all the methods share. In 76 such layers a second search moved it by a mean 22% (0.24 eV) in r²SCAN+rVV10, and by up to 2 eV, with a change of sign. It moved 78 plain overlayers' shifts by a mean 4%, and seven of those by 0.05 to 0.5 eV.", "lowest_structure_in_r²SCAN+rVV10": "Back bonds broken in the cell, besides those of the atoms that were exchanged: 11 (6 of them to the starting surface's bridging OH, NHₓ or F). Added atoms that lie beneath a neighbour: 0. Atoms other than H, N, O, S and halogens that lie over 1.2 Å from the starting places that they best match: 2 Ga (up to 4.2 Å; 1 lifted by over 1.5 Å, and at most 2.2). New bonds among the surface's own atoms: 4 Ga–F and 5 Ga–O.", "reaction_energies_eV (negative is downhill)": [{"reaction": "O(surface) + 2 HF(g) → 2 F(surface) + H₂O(g)", "mean_from_the_starting_surface": {"r²SCAN+rVV10": -1.01, "RPBE": -0.76, "rev-vdW-DF2": -0.77, "HSE06": -0.89}, "methods_on_its_sign": "they agree", "mean_from_2_to_3_in_the_cell": {"r²SCAN+rVV10": -0.34, "RPBE": 0.11, "rev-vdW-DF2": -0.08, "HSE06": -0.08}}, {"reaction": "O(surface) + F₂(g) → 2 F(surface) + 1/2 O₂(g)", "mean_from_the_starting_surface": {"r²SCAN+rVV10": -4.15, "RPBE": -3.8, "rev-vdW-DF2": -3.77, "HSE06": -4.09}, "methods_on_its_sign": "they agree"}], "taking_off_an_atom": {"about": "The energy to take one atom of the surface into the gas, alone or with ligands from within 5 Å. PET-MAD-S ranked up to 12 unlike atoms that have enough within that reach, mostly with only their own and the nearest others, and DFT relaxed what the easiest of those left behind. That had no further search, so each value is an upper bound on its reaction's energy in this cell. A lone atom was taken from a modified site. Bonds and moves are net changes, since a like atom can drop into the hole. Only these products were tried.", "from_this_surface": [{"leaves_as": "GaF₃(g)", "its_unpaired_electrons_in_r²SCAN+rVV10": 0, "energy_eV": {"r²SCAN+rVV10": 2.22, "RPBE": 0.67, "rev-vdW-DF2": 1.57, "HSE06": 1.51}, "methods_on_the_sign": "they agree", "bonds_cut": {"Ga–F": 4}, "net_bonds_gained_by_the_rest": {"Ga–O": 2}, "its_ligands": "It had 3 of its 3 ligands already.", "atoms_tried": 7, "largest_move_of_the_rest_Å": 0.87}]}, "the_modified_layer": {"about": "All in r²SCAN+rVV10, as means over each group. For the surface's own atoms, two numbers are the values before and after the modification. Bonds are judged by distance. A back bond joins two of the starting surface's atoms, other than H and terminal groups, and counts as broken once it's 25% longer or another atom has gone into it. ICOHP (more negative for a stronger covalent bond, and not a bond energy) and the bond order ICOBI come from our DFT code's own, still provisional projection, and compare only between bonds of the same elements. Bader's charges are left out where their basins are in doubt. Löwdin's depend on the projection, and show only trends. The starting surface already has atoms like the added ones, so which count as added, here and in the structure, goes only by matching their places, and differs from the net change. That also counts any contact that has only slipped across our limit for a bond, with hardly a move.", "added_atoms": [{"atoms": "5 F, bonded to 2 Ga", "height_over_those_Å": 0.38, "Bader_charge_e": -0.74, "Löwdin_charge_e": -0.44, "F–Ga": {"length_Å": 1.917, "range_Å": [1.87, 1.96], "ICOHP_eV": -4.51, "ICOBI": 0.39}}, {"atoms": "1 F, bonded to 1 Ga", "height_over_those_Å": 1.65, "Bader_charge_e": -0.7, "Löwdin_charge_e": -0.48, "F–Ga": {"length_Å": 1.719, "ICOHP_eV": -7.61, "ICOBI": 0.74}}], "net_change_in_the_count_of_F_atoms, by_their_bonds_to_atoms_other_than_H": {"F with 2": 8, "F with 3": -2}, "lowest_and_highest_added_atom_over_the_starting_top_Å": [-1.45, 2.43], "mean_distance_to_the_nearest_like_added_atom_Å": {"F": 2.71}, "the_surface's_atoms": [{"atoms": "4 Ga, bonded to 1 F of the added atoms", "rise_Å": -0.03, "Bader_charge_e": [2.08, 2.11], "change_of_Löwdin_charge_e": 0.05, "back_bonds_an_atom": {"before": 6.0, "kept": 5.0, "lost_in_the_exchange": 1.0}, "kept_back_bonds": {"to": "F, O", "length_Å": [1.965, 1.949], "ICOHP_eV": [-4.31, -4.47], "ICOBI": [0.397, 0.414]}}, {"atoms": "2 Ga, bonded to 2 F of the added atoms", "rise_Å": 0.72, "Bader_charge_e": [2.04, 2.11], "change_of_Löwdin_charge_e": 0.1, "back_bonds_an_atom": {"before": 4.5, "kept": 2.0, "broken": 1.0, "lost_in_the_exchange": 1.5, "new": {"O": 0.5}}, "kept_back_bonds": {"to": "O", "length_Å": [1.986, 1.982], "ICOHP_eV": [-4.33, -4.38], "ICOBI": [0.425, 0.435]}}, {"atoms": "1 lifted Ga, bonded to 3 F of the added atoms", "rise_Å": 2.18, "Bader_charge_e": [1.99, 2.17], "change_of_Löwdin_charge_e": 0.21, "back_bonds_an_atom": {"before": 4.0, "kept": 1.0, "broken": 1.0, "lost_in_the_exchange": 2.0, "new": {"F": 1.0}}, "kept_back_bonds": {"to": "F", "length_Å": [1.849, 1.88], "ICOHP_eV": [-5.38, -4.77], "ICOBI": [0.491, 0.416]}}], "broken_back_bonds_in_the_cell": 11}, "levels_eV": {"about": "The edges are the highest filled and lowest empty levels on the mesh, from the vacuum over the top face. The whole slab's are often states of its untreated back, so the upper half's take only levels with a third or more of their weight above about the starting slab's middle, and can jump by 1 eV or more as a level crosses that share. They are a thin slab's, which may be surface states, and aren't the bulk's ionisation energy or electron affinity.", "edges": {"r²SCAN+rVV10": {"before": {"whole_slab": [-9.01, -5.66], "upper_half": [-9.01, -5.66]}, "after": {"whole_slab": [-9.19, -5.76], "upper_half": [-9.26, -5.77]}}, "HSE06": {"before": {"whole_slab": [-9.92, -5.34], "upper_half": [-9.92, -5.34]}, "after": {"whole_slab": [-10.14, -5.45], "upper_half": [-10.2, -5.45]}}}, "rise_of_the_vacuum_level_over_the_held_atoms'_potential": {"r²SCAN+rVV10": 0.11, "RPBE": 0.12, "rev-vdW-DF2": 0.11, "HSE06": 0.12}}, "other_structures": {"others_that_r²SCAN+rVV10_relaxed_to_within_0.01_to_0.2_eV_a_cell": 4, "some_with_other_sites_or_bonds (which needn't be the next lowest)": [{"r²SCAN+rVV10_energy_above_this_one_eV_a_cell": 0.19, "added_atoms": "4 F bonded to 2 Ga; 1 F bonded to 1 Ga; 1 F bonded to 2 Ga, with at least one of those over 0.6 Å above it. Broken bonds of the surface's own: 22. New ones: 22."}, {"r²SCAN+rVV10_energy_above_this_one_eV_a_cell": 0.86, "added_atoms": "3 F bonded to 2 Ga; 2 F bonded to 1 Ga; 1 F bonded to 3 Ga. Broken bonds of the surface's own: 24. New ones: 20."}, {"r²SCAN+rVV10_energy_above_this_one_eV_a_cell": 0.9, "added_atoms": "2 F bonded to 1 Ga; 2 F bonded to 2 Ga; 2 F bonded to 3 Ga. Broken bonds of the surface's own: 22. New ones: 16."}]}, "structure": {"about": "Relaxed in r²SCAN+rVV10, in Cartesian Å, and without its 69 deepest atoms.", "cell": [[11.595, 0.0, 0.0], [-2.913, 11.854, 0.0], [0.0, 0.0, 30.0]], "added": ["F 3.43 6.38 14.69", "F 1.60 5.03 12.79", "F 1.43 7.43 12.78", "F 5.93 1.90 10.86", "F 0.12 1.88 10.86", "F 2.80 1.89 10.81"], "others": ["F -1.00 5.47 13.58", "Ga 2.96 6.30 13.04", "Ga 0.05 6.16 12.40", "F 4.10 7.78 12.33", "F 4.38 11.81 12.24", "F -1.41 11.82 12.24", "F 10.19 0.10 12.22", "F -1.15 7.76 12.21", "F 4.40 0.12 12.21", "F 4.18 5.24 12.08", "Ga -2.86 11.81 11.02", "Ga 2.93 11.83 11.02", "Ga 5.83 11.83 11.01", "Ga 0.03 11.85 10.99", "Ga 4.40 8.90 10.89", "O 5.91 9.91 10.85", "O 8.72 9.90 10.85", "O 2.91 9.93 10.81", "F 8.61 1.87 10.81", "Ga -1.36 8.88 10.80", "F 6.18 5.85 10.78", "O 0.11 9.96 10.78", "F 2.61 6.31 10.67", "O 0.00 5.87 10.61", "F 8.69 6.02 10.58", "Ga 4.40 5.88 10.29", "O 7.26 11.80 9.65", "O 1.48 11.84 9.64", "O 7.30 0.10 9.63", "O 1.49 0.11 9.62", "O 4.55 7.61 9.56", "Ga 7.33 9.75 9.55", "Ga 1.53 9.81 9.52", "Ga 1.40 2.20 9.50", "Ga 7.22 2.17 9.49", "Ga -1.44 5.98 9.43", "F 4.38 4.30 9.37", "Ga 1.36 5.78 9.31", "O 1.75 3.99 9.30", "F 7.21 7.83 9.30", "Ga 7.29 5.77 9.28", "O -1.38 7.87 9.27", "O 7.53 3.95 9.22", "F 1.32 7.91 9.22", "F 10.19 4.08 9.15", "Ga 4.34 10.83 8.14", "Ga 10.19 1.02 8.14", "Ga 4.38 1.08 8.14", "Ga -1.48 10.87 8.13", "O 5.87 9.73 8.06", "O 8.53 9.95 8.04", "O 0.17 1.93 8.04", "O 5.96 1.95 8.04", "O 2.76 9.91 8.04", "O 2.83 2.08 7.98", "O 0.11 9.86 7.97", "O 8.62 1.99 7.96", "O 2.76 5.95 7.95", "O 8.74 5.92 7.95", "O 5.95 5.96 7.93", "O -0.02 6.00 7.92", "Ga 5.54 7.81 7.90", "Ga 3.02 4.05 7.87", "Ga 8.81 3.92 7.82"]}, "run_times": ["r²SCAN+rVV10 relaxation of the starting surface in our DFT code, with other functionals' single points, 2 runs (136 atoms): 903 to 1,370 s each on 16 vCPUs (AMD EPYC, Intel Xeon).", "r²SCAN+rVV10 relaxations of a gas in our DFT code, with other functionals' single points, 5 runs (2 to 4 atoms): 88 to 1,851 s each on 8 vCPUs (AMD EPYC, Intel Xeon).", "relaxations with the treatment undone, on the learned potential PET-MAD-S (1.6): 102 s on 16 vCPUs (Intel Xeon 6975P-C).", "HSE06 single points in our DFT code, from r²SCAN+rVV10's states, 2 runs (136 to 139 atoms): 52 to 90 s each on one H100.", "basin hopping on the learned potentials PET-MAD-XS and PET-MAD-S (1.6), 5 runs (139 atoms): 1,790 to 3,183 s each on 16 vCPUs (AMD EPYC, Intel Xeon).", "random changes to structures, with no calculation: 8 s on 4 vCPUs (Intel Xeon).", "relaxations with a learned potential, and not DFT, 3 runs (139 atoms): 2 to 11 s each on one shared H100.", "r²SCAN+rVV10 relaxations of a coverage's candidates in our DFT code, with other functionals' single points, 3 runs (139 atoms): 1,726 to 4,773 s each on 16 vCPUs (AMD EPYC 9755, Intel Xeon 6975P-C).", "r²SCAN+rVV10 relaxations of the surfaces that products leave behind, in our DFT code, with other functionals' single points (135 atoms): 1,424 s on 16 vCPUs (AMD EPYC 9755)."]}